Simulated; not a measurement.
{"formula": "CsH2PO4", "space_group": "P2_1", "property": "effective masses", "method": {"name": "r²SCAN without spin–orbit coupling or phonons, as the bare bands' conductivity masses, averaged over each edge's carriers at 300 K", "program": "The DFT code and BoltzTraP2 26.3.1", "known_error": "We have no test on bands as narrow as its holes', whose masses depend strongly on the functional, and whose real carriers often hop as small polarons, while in our tests the electrons' masses of 12 semiconductors were 8% off HSE06's."}, "notes": ["A carrier's mass is the harmonic mean over directions.", "The distance to the next band is the least at one k-point, among the states within 0.1 eV of the edge.", "Values are capped at 50 mₑ. A heavier mass is only rough, and the interpolation's noise can make it far too light.", "Coordinates of k are in the reciprocal axes of the conventional cell.", "The remaining notes are on the crystal's structure and ground state.", "The gap in r²SCAN is typically 20 to 30% too narrow, by our tests."], "values": {"electron_mass_mₑ": 0.48, "electron_masses_by_direction_mₑ": {"at 7° from [10−1]": 0.46, "along b": 0.49, "at 21° from [101]": 0.5}, "electron_density_of_states_mass_mₑ": 0.48, "effective_density_of_conduction_states_at_300_K_per_cm3": 8.3e+18, "conduction_bottom_at": "Γ", "distance_to_the_next_conduction_band_eV": 1.69, "hole_mass_mₑ": 8.4, "hole_masses_by_direction_mₑ": {"along b": 3.5, "along a": 16, "normal to the ab plane": "over 50"}, "hole_density_of_states_mass_mₑ": 9.1, "effective_density_of_valence_states_at_300_K_per_cm3": 6.9e+20, "valence_top_at": "zone-boundary point k = (0.5, 0, 0)", "distance_to_the_next_valence_band_eV": 0.05}, "structure": {"cell": {"a": 4.917, "b": 6.312, "c": 7.988, "beta": 108.83}, "sites": [["Cs", "2a", 0.0235, 0, 0.2648], ["H", "2a", 0.1771, 0.4931, 0.3542], ["H", "2a", 0.5146, 0.2337, -0.0284], ["P", "2a", 0.4719, 0.9871, 0.7622], ["O", "2a", 0.1515, 0.9944, 0.6761], ["O", "2a", 0.3923, 0.4956, 0.392], ["O", "2a", 0.4135, 0.2964, 0.1211], ["O", "2a", 0.413, 0.6988, 0.1323]], "relaxed_in": "r²SCAN", "starting_structure": "a measured one, of the deuterated compound, from the Crystallography Open Database"}, "ground_state": {"method": "r²SCAN", "program": "dft", "energy_above_hull_meV_per_atom": 0, "magnetic_order": "none"}, "notes_on_the_results": {"notes": ["Holes, whose edge lies at the zone-boundary point k = (0.5, 0, 0): 3.52 mₑ along b, 15.9 along a and 110 normal to the ab plane, with a harmonic mean of 8.41. Their density-of-states mass, with all bands and valleys, is 9.14 mₑ. At the edge's own wavevector, the next band lies 0.39 eV lower. Among the states within 0.1 eV of the edge, that vertical distance falls to about 0.05 eV."]}, "run_times": {"this_property": ["r²SCAN single point with band energies, 5 runs (16 atoms, 40 k-points): from 8 s (bands at 70 k-points) to 20 s (bands at 320 k-points) on 16 vCPUs (AMD EPYC), summing to 72 s.", "r²SCAN single point with band energies (16 atoms, 40 k-points, bands at 41 k-points): 16 s on 4 vCPUs (AMD EPYC).", "BoltzTraP2, band interpolation and Boltzmann transport (16 atoms, 5 bands, 518 irreducible k-points): 16 s on 4 vCPUs (AMD EPYC).", "Together these used 21 vCPU-minutes."]}}